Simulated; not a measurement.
{"formula": "BaAuF4", "space_group": "I4/mcm", "property": "orbital make-up of the electronic states", "method": {"name": "r²SCAN, with Löwdin's projections of the states", "program": "our DFT code", "known_error": "In our tests on 61 crystals, our DFT code and VASP agreed within 0.05 eV on a centre and 1 point on a share nine times in ten, but another choice of orbitals often changes a share by 10 to 60% of itself, and typically moves a centre by 0.1 eV, or by 0.3 for an early metal's d and 0.7 for a metal's p."}, "notes": ["Our DFT code projects the states on free atoms' orbitals, made orthogonal by Löwdin's method, and our own script averages over energy, so counts and shares are approximate.", "A shell's centre is the mean energy of the middle 80% of its filled states, over all its element's atoms, and its marks are the means around their 10% and 90% points. Its count includes its share of the bonds, so a formally empty shell has one too.", "What a shell has below the lowest energy that is counted, as in the 2s bands of N, O and F, is left out, so its count can be short.", "Energies are from the valence-band top, and states are counted down to −12 eV, or −17 for Ba 5p. A shell may have gaps between its marks, so its centre is a mean and needn't be a level. Weight in a distant band can pull a mark far out, and the centre too.", "The shares of the highest filled and the lowest empty state are means over any states that are degenerate with them. Those within 0.3 eV can differ, since a flatter band nearby can outweigh that state.", "The rest of the states lies in shells that aren't named, such as most elements' outer s, or in no orbital, as between the atoms. Most metals' empty p shells aren't projected on, so their neighbours' counts and shares take in part of that weight.", "The empty d shell of Ba is projected on for the shares, and not for the counts.", "The d shell of Ba is wide enough to take in part of the neighbours' states, so its weight in the filled states can be too high.", "These states are calculated without spin–orbit coupling, which would split Au 5d and Ba 5p.", "The remaining notes are on the crystal's structure and ground state.", "With spin–orbit coupling a gap in r²SCAN is usually too narrow, so it needn't be nearer the real one than the gap without.", "r²SCAN can choose the wrong magnetic order, or give one to a crystal that really has none."], "caution": "The crystal's structure or ground state is in some doubt; see the notes after the results.", "values": {"filled_shells": {"Ba 5p": {"electrons_per_atom": 5.9, "centre_eV": -10.81, "lower_mark_eV": -10.9, "upper_mark_eV": -9.3}, "Au 5d": {"electrons_per_atom": 9.1, "centre_eV": -2.72, "lower_mark_eV": -5.5, "upper_mark_eV": -1.2}, "F 2p": {"electrons_per_atom": 5.7, "centre_eV": -3.96, "lower_mark_eV": -5.6, "upper_mark_eV": -2.3}}, "shares_within_0.3_eV_of_the_valence_band_top_percent": {"Au 5d": 52, "F 2p": 43, "Ba 5d": 1, "the rest": 4}, "shares_within_0.3_eV_of_the_conduction_band_bottom_percent": {"Au 5d": 62, "F 2p": 33, "Ba 5d": 2, "the rest": 4}, "shares_of_the_highest_filled_state_percent": {"Au 5d": 52, "F 2p": 45, "Ba 5d": 1, "the rest": 3}, "shares_of_the_lowest_empty_state_percent": {"Au 5d": 62, "F 2p": 31, "Ba 5d": 3, "the rest": 4}}, "structure": {"cell": {"a": 6.178, "c": 11.395}, "sites": [["Ba", "4a", 0, 0, 0.25], ["Au", "4d", 0, 0.5, 0], ["F", "16l", 0.1732, 0.6732, 0.1288]], "relaxed_in": "r²SCAN", "starting_structure": "a calculated one from the Alexandria database"}, "ground_state": {"method": "r²SCAN", "program": "our DFT code", "energy_above_hull_meV_per_atom": 71, "magnetic_order": "antiferromagnetic"}, "notes_on_the_results": {"notes": ["The highest energy at which Ba 5p holds most of the states is −10.60 eV, and the next band begins 4.05 eV above that.", "The remaining notes are on the crystal's structure and ground state.", "Without a U, the gap in r²SCAN of a compound with moments on an open d shell can be several times too narrow."]}, "run_times": {"this_property": ["Our DFT code, r²SCAN single point with density of states, 2 runs (24 atoms, 48 k-points, 405-point k-mesh for the density of states, spin-polarised): 32 to 37 s each on 16 vCPUs (AMD EPYC).", "Of these, the runs added for the analysis of the shells (methods run: r²SCAN) used 9.9 vCPU-minutes.", "Of these, the runs added for the analysis of the band edges (methods run: r²SCAN) used 8.5 vCPU-minutes.", "A calculation may also rest on runs that weren't added for it."]}}